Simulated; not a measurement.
{"formula": "C4H4N4O", "space_group": "P2_1/c", "property": "electric field gradients and quadrupole couplings", "method": {"name": "r²SCAN+rVV10", "program": "dft", "known_error": "In our tests on 74 crystals, 83 quadrupole couplings of various elements lay typically 10% from the measured ones, and within 25% four times in five, though small ones can be far off."}, "notes": ["The gradients are for atoms at rest. Vzz is the tensor's principal value of largest size. A coupling is the size of eQVzz/h, for the isotope's tabulated quadrupole moment Q (Stone, IAEA, INDC(NDS)-0833, 2021). A site's number counts its element's sites in the structure's order.", "Our tests had no ²H, and no ¹⁴N in a molecule. Where water or a CH₃, NH₃ or NH₄ group turns, a measured coupling is an average, and can be far smaller.", "The remaining notes are on the crystal's structure and ground state.", "In a crystal of molecules, the gap in r²SCAN+rVV10 was typically 35 to 45% narrower than by G₀W₀ in our tests."], "caution": "Some of these results are doubtful; see the notes after them.", "values": {"sites": {"C1": {"Vzz_1e21_V_per_m2": 3.28, "asymmetry": 0.94}, "C2": {"Vzz_1e21_V_per_m2": -3.65, "asymmetry": 0.1}, "C3": {"Vzz_1e21_V_per_m2": 3.24, "asymmetry": 0.97}, "C4": {"Vzz_1e21_V_per_m2": -3.68, "asymmetry": 0.1}, "H1": {"Vzz_1e21_V_per_m2": 2.5, "asymmetry": 0.06, "isotope": "2H", "quadrupole_coupling_size_MHz": 0.173, "highest_NQR_line_MHz": 0.132}, "H2": {"Vzz_1e21_V_per_m2": 2.57, "asymmetry": 0.06, "isotope": "2H", "quadrupole_coupling_size_MHz": 0.177, "highest_NQR_line_MHz": 0.136}, "H3": {"Vzz_1e21_V_per_m2": 2.55, "asymmetry": 0.08, "isotope": "2H", "quadrupole_coupling_size_MHz": 0.176, "highest_NQR_line_MHz": 0.136}, "H4": {"Vzz_1e21_V_per_m2": 2.67, "asymmetry": 0.06, "isotope": "2H", "quadrupole_coupling_size_MHz": 0.184, "highest_NQR_line_MHz": 0.141}, "O": {"Vzz_1e21_V_per_m2": -22.0, "asymmetry": 0.42, "isotope": "17O", "quadrupole_coupling_size_MHz": 13.6, "highest_NQR_line_MHz": 3.96}, "N1": {"Vzz_1e21_V_per_m2": -9.16, "asymmetry": 0.2, "Vzz_axis": "at 88° to its shortest bond (to N)", "isotope": "14N", "quadrupole_coupling_size_MHz": 4.53, "highest_NQR_line_MHz": 3.63}, "N2": {"Vzz_1e21_V_per_m2": -8.08, "asymmetry": 0.19, "Vzz_axis": "towards a neighbouring C", "isotope": "14N", "quadrupole_coupling_size_MHz": 4.0, "highest_NQR_line_MHz": 3.19}, "N3": {"Vzz_1e21_V_per_m2": -11.7, "asymmetry": 0.2, "Vzz_axis": "at 51° to its shortest bond (to O)", "isotope": "14N", "quadrupole_coupling_size_MHz": 5.77, "highest_NQR_line_MHz": 4.62}, "N4": {"Vzz_1e21_V_per_m2": -7.99, "asymmetry": 0.15, "Vzz_axis": "towards a neighbouring C", "isotope": "14N", "quadrupole_coupling_size_MHz": 3.95, "highest_NQR_line_MHz": 3.11}}}, "structure": {"cell": {"a": 6.265, "b": 8.694, "c": 10.675, "beta": 106.89}, "sites": [["C", "4e", 0.1175, 0.2111, 0.4065], ["C", "4e", 0.1294, 0.2054, 0.0268], ["C", "4e", 0.2868, 0.7216, 0.7133], ["C", "4e", 0.3336, 0.6935, 0.853], ["H", "4e", 0.1904, 0.2171, 0.8451], ["H", "4e", 0.2161, 0.1057, 0.4299], ["H", "4e", 0.2401, 0.6132, 0.6608], ["H", "4e", 0.4378, 0.7344, 0.1948], ["O", "4e", 0.3301, 0.0128, 0.7594], ["N", "4e", 0.1085, 0.667, 0.1642], ["N", "4e", 0.1416, 0.1364, 0.1208], ["N", "4e", 0.1427, 0.519, 0.1891], ["N", "4e", 0.3731, 0.6678, 0.9634]], "relaxed_in": "r²SCAN+rVV10", "starting_structure": "a measured one from the Crystallography Open Database"}, "ground_state": {"method": "r²SCAN+rVV10", "program": "dft", "energy_above_hull_meV_per_atom": 506, "magnetic_order": "none"}, "notes_on_the_results": {"notes": ["By Löwdin's projections, N1's p orbital along the axis of Vzz holds 1.51 electrons, and the two across it 1.11 each on average; N2's p orbital along the axis of Vzz holds 1.50 electrons, and the two across it 1.11 each on average; N3's p orbital along the axis of Vzz holds 1.43 electrons, and the two across it 0.95 each on average. These counts move charge from anions to cations, so they compare only between sites with like neighbours, and to about 0.03 electron. In our tests such counts followed large changes of a gradient, but not always those of about 10%.", "Where the asymmetry is near 1, Vzz's sign and axis say little.", "The remaining notes are on the crystal's structure and ground state.", "Its volume ends 9% smaller than in the measured structure from which it began. The calculation leaves out thermal and zero-point expansion."]}, "run_times": {"this_property": ["r²SCAN+rVV10 single point with electric field gradients (52 atoms, 72 k-points): 15 s on 16 vCPUs (Intel Xeon).", "r²SCAN+rVV10 single point (52 atoms, 72 k-points): 32 s on 16 vCPUs (Intel Xeon).", "Together these used 13 vCPU-minutes."]}}